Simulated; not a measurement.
{"formula": "Bi2Si2O7", "space_group": "C2/m", "property": "surface energy and band edges", "of": {"face": "(1 1 0)", "termination": "O, with O at 0.15 Å and Bi at 0.50 Å beneath it as cut"}, "method": {"name": "r²SCAN on a slab, with HSE06 for the band edges that are marked so", "program": "dft", "known_error": "In our tests on ten faces, ionisation energies were on average 0.4 eV off in HSE06 and 0.8 in r²SCAN, and up to 1.1 and 1.7 too low (MgO), and seven faces' affinities 0.3 and 0.4 eV off on average, and up to 0.9 and 1.2; the surface energy is untested."}, "notes": ["The band edges are the crystal's own, and leave out the face's states in the gap.", "The cut breaks 14.6 Bi–O (2.29 to 2.34 Å) bonds per nm², for the two new faces together.", "The slab is bare and stoichiometric. A learned potential (PET-OMat) chose its cut and starting positions, from which r²SCAN relaxed it, with its middle held. A reconstruction may have been missed.", "The remaining notes are on the crystal's structure and ground state.", "With spin–orbit coupling a gap in r²SCAN is usually too narrow, so it needn't be nearer the real one than the gap without."], "values": {"surface_energy_J_per_m2": 0.67, "ionisation_energy_eV": 6.55, "electron_affinity_eV": 3.8, "ionisation_energy_hse06_eV": 7.02, "electron_affinity_hse06_eV": 3.53, "gap_at_face_eV": 2.57, "filled_surface_states_above_valence_top_eV": 0.18, "tensile_surface_stress_averaged_over_directions_N_per_m": 1.9, "outer_atoms_move_out_from_slab_middle_A": {"O": -0.56}}, "structure": {"cell": {"a": 7.093, "b": 9.271, "c": 4.714, "beta": 99.98}, "sites": [["Bi", "4g", 0, 0.306, 0], ["Si", "4i", 0.2185, 0, 0.4285], ["O", "2c", 0, 0, 0.5], ["O", "4i", 0.3692, 0, 0.7355], ["O", "8j", 0.2503, 0.1455, 0.251]], "relaxed_in": "r²SCAN", "starting_structure": "a calculated one, made by putting other elements into a structure from the Materials Project or the Crystallography Open Database and relaxing it with the learned potential PET-OMat", "slab": {"atoms": 33, "thickness_A": 16.7, "surface_cell": {"a": 4.71, "b": 5.84, "gamma": 84.0}}}, "ground_state": {"method": "r²SCAN", "program": "dft", "energy_above_hull_meV_per_atom": 53, "magnetic_order": "none"}, "notes_on_the_results": {"notes": ["The values leave out spin–orbit coupling, which takes the crystal's gap from 2.74 to 2.28 eV, and can move both band edges.", "The remaining notes are on the crystal's structure and ground state.", "Without spin–orbit coupling, a wide gap in r²SCAN of an oxide of Bi is typically within about 10% of the measured edge of absorption."]}, "run_times": {"this_property": ["The learned potential PET-OMat, first guess at the structure, which DFT may not use (11 atoms): 14 s on 4 vCPUs (Intel Xeon).", "The learned potential PET-OMat, screening and relaxations of candidate slabs, 3 runs (at most 128 atoms): from 79 s (1 face) to 16 min (13 faces) on 16 vCPUs, summing to 19 min.", "r²SCAN relaxation in a fixed cell, 2 runs (12 k-points, cell with vacuum): 31 s (22 atoms, 8 steps) and 42 s (33 atoms, 6 steps) on 4 vCPUs (Intel Xeon 6975P-C).", "r²SCAN relaxation in a fixed cell, 4 runs (cell with vacuum): from 17 s (33 atoms, 9 k-points, 8 steps) to 25 s (55 atoms, 9 k-points, 6 steps) on 16 vCPUs (AMD EPYC), summing to 86 s.", "r²SCAN single point, 6 runs: from 4 s (11 atoms, 90 k-points) to 26 s (33 atoms, 15 k-points, cell with vacuum) on 4 vCPUs, summing to 83 s.", "r²SCAN single point, 6 runs (cell with vacuum): from 8 s (22 atoms, 20 k-points) to 24 s (55 atoms, 16 k-points) on 16 vCPUs, summing to 89 s.", "r²SCAN single point with band energies, 3 runs (cell with vacuum): from 30 s (33 atoms, 20 k-points, bands at 38 k-points) to 62 s (55 atoms, 16 k-points, bands at 38 k-points) on 16 vCPUs, summing to 2.2 min.", "r²SCAN single point with band energies, 2 runs (11 atoms, bands at 1 k-point): 7 s (54 k-points) and 8 s (75 k-points) on 4 vCPUs (AMD EPYC).", "HSE06 single point with band energies (11 atoms, 75 k-points, bands at 2 k-points): 15 s on 16 vCPUs (AMD EPYC).", "HSE06 single point, 3 runs (cell with vacuum): from 22 s (33 atoms, 6 k-points) to 43 s (33 atoms, 9 k-points) on 16 vCPUs (AMD EPYC), summing to 91 s.", "Together these used 7.2 vCPU-hours.", "These runs were for 3 cuts of its faces together."]}}